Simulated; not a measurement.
{"material": "amorphous Ta₀.₈Sc₀.₂O₂.₃ on GaN", "family": "amorphous insulators on GaN and silicon carbide", "design": {"channel": "GaN", "host": "Ta", "guest": "Sc", "share": 0.2, "nitrogen": 0}, "what": "one periodic stack of amorphous Ta₀.₈Sc₀.₂O₂.₃ and GaN(0001), with two interfaces", "formula": "Ga120Sc6Ta24H18N120O78", "method": "Quenched from the melt with the learned potential PET-MAD, and partly relaxed in r²SCAN with the channel's inner planes held. The barriers use this stack's line-up, HSE06 edges for the channel, and dielectric-dependent PBE0 edges for the vibrating glass. The channel is two mirrored halves, whose backs are capped with hydrogen and face each other across a gap.", "check_against_measurements": {"summary": "Barriers for holes were compared with 18 photoemission values from three groups, mostly of simple oxides on GaN. A change of insulator within one group's values was 0.63 eV off, against 1.03 eV for predicting no change, but among the metal oxides alone it was hardly better than predicting no change. Barriers for electrons failed the same check (1.6 eV off, no better than no change), and oxynitrides, the interface's own dipole and the other properties are unchecked.", "properties": {"barrier for holes": {"bar": "missed, with an error in a change of 0.63 eV, where 0.5 was allowed and predicting no change gives 1.03", "least_change_taken_as_resolved": "0.65 eV"}}, "failed": {"barrier for electrons": "an error in a change of 1.63 eV, against a bar of 0.50 and 1.60 for predicting no change"}}, "known_limit": "Against 12 measured cases on GaN and SiC, ten of this method's conduction edges were within about 0.8 eV, as often high as low. MgO's was about 3 eV too low, and that of an oxide of Al and Ti 1.5 eV too high. So a change in the barrier for electrons between insulators was no better than predicting none.", "caveats": ["By our own rule, a cell is partly crystallised if its cations' strongest Bragg peak is over half a perfect crystal's. Glassy ones have 0.15 to 0.4 of it, and some lie between.", "The hybrid's gaps of these glasses can miss those of real films by about 2 eV either way. Silica's is 9.9 eV against a measured 8.9 (Afanas'ev and Stesmans, 2000), and MgO's barriers on GaN are 2.3 eV for holes and 0.1 for electrons, against a measured 1.2 and 2.8 (Supardan and colleagues, 2019)."], "against_photoemission": "This very pair wasn't compared. In the check's Ta₂O₅ on GaN, the insulator's conduction edge over the channel's valence edge is 0.78 eV above one group's measured value, and the barrier for holes is 0.44 eV above one group's measured value. This design may miss by another amount.", "quench_ps": 14.1, "partly_crystallised": false, "strongest_bragg_peak_of_the_cations": 0.321, "barriers_ev": {"electrons": 1.524, "holes": 1.037}, "r2scan_gap_at_one_k_point_ev": 2.172, "largest_force_left_ev_angstrom": 0.088, "structure_from_learned_potential": {"lattice_angstrom": [[9.567, 5.524, 0.0], [-9.567, 5.524, 0.0], [0.0, 0.0, 44.835]], "sites_fractional": [["Ga", 0.9924, 0.4959, 0.6267], ["Ga", 0.1621, 0.8321, 0.6248], ["Ga", 0.9968, 0.9988, 0.625], ["Ga", 0.1624, 0.3378, 0.6265], ["Ga", 0.3338, 0.6698, 0.6244], ["Ga", 0.3335, 0.1673, 0.6257], ["Ga", 0.4978, 0.4977, 0.6248], ["Ga", 0.6661, 0.8357, 0.6253], ["Ga", 0.4978, 0.9998, 0.6247], ["Ga", 0.6641, 0.3334, 0.625], ["Ga", 0.8298, 0.6645, 0.6258], ["Ga", 0.8313, 0.1652, 0.6251], ["N", 0.1624, 0.6637, 0.6128], ["N", 0.3304, 0.9988, 0.6108], ["N", 0.1654, 0.1701, 0.6134], ["N", 0.3308, 0.5004, 0.6114], ["N", 0.4997, 0.8347, 0.6108], ["N", 0.4968, 0.3325, 0.6108], ["N", 0.6633, 0.6671, 0.6122], ["N", 0.8313, 0.9992, 0.6104], ["N", 0.6646, 0.1656, 0.6117], ["N", 0.8316, 0.5, 0.6106], ["N", 0.9963, 0.8319, 0.6114], ["N", 0.9971, 0.3332, 0.6113], ["Ga", 0.1656, 0.6657, 0.5682], ["Ga", 0.3331, 0.9999, 0.5676], ["Ga", 0.1668, 0.1676, 0.5685], ["Ga", 0.3328, 0.4997, 0.5678], ["Ga", 0.5004, 0.8337, 0.5675], ["Ga", 0.4997, 0.3331, 0.5676], ["Ga", 0.6665, 0.6669, 0.5681], ["Ga", 0.8329, 0.9999, 0.5675], ["Ga", 0.6667, 0.1667, 0.5679], ["Ga", 0.8335, 0.5001, 0.5677], ["Ga", 0.9992, 0.8328, 0.5678], ["Ga", 0.9999, 0.3336, 0.5679], ["N", 0.0, 0.5, 0.5536], ["N", 0.1667, 0.8333, 0.5536], ["N", 0.0, 0.0, 0.5536], ["N", 0.1667, 0.3333, 0.5536], ["N", 0.3333, 0.6667, 0.5536], ["N", 0.3333, 0.1667, 0.5536], ["N", 0.5, 0.5, 0.5536], ["N", 0.6667, 0.8333, 0.5536], ["N", 0.5, 0.0, 0.5536], ["N", 0.6667, 0.3333, 0.5536], ["N", 0.8333, 0.6667, 0.5536], ["N", 0.8333, 0.1667, 0.5536], ["Ga", 0.0, 0.5, 0.5099], ["Ga", 0.1667, 0.8333, 0.5099], ["Ga", 0.0, 0.0, 0.5099], ["Ga", 0.1667, 0.3333, 0.5099], ["Ga", 0.3333, 0.6667, 0.5099], ["Ga", 0.3333, 0.1667, 0.5099], ["Ga", 0.5, 0.5, 0.5099], ["Ga", 0.6667, 0.8333, 0.5099], ["Ga", 0.5, 0.0, 0.5099], ["Ga", 0.6667, 0.3333, 0.5099], ["Ga", 0.8333, 0.6667, 0.5099], ["Ga", 0.8333, 0.1667, 0.5099], ["N", 0.1667, 0.6667, 0.4957], ["N", 0.3333, 1.0, 0.4957], ["N", 0.1667, 0.1667, 0.4957], ["N", 0.3333, 0.5, 0.4957], ["N", 0.5, 0.8333, 0.4957], ["N", 0.5, 0.3333, 0.4957], ["N", 0.6667, 0.6667, 0.4957], ["N", 0.8333, 1.0, 0.4957], ["N", 0.6667, 0.1667, 0.4957], ["N", 0.8333, 0.5, 0.4957], ["N", 0.0, 0.8333, 0.4957], ["N", 1.0, 0.3333, 0.4957], ["Ga", 0.1667, 0.6667, 0.452], ["Ga", 0.3333, 1.0, 0.452], ["Ga", 0.1667, 0.1667, 0.452], ["Ga", 0.3333, 0.5, 0.452], ["Ga", 0.5, 0.8333, 0.452], ["Ga", 0.5, 0.3333, 0.452], ["Ga", 0.6667, 0.6667, 0.452], ["Ga", 0.8333, 1.0, 0.452], ["Ga", 0.6667, 0.1667, 0.452], ["Ga", 0.8333, 0.5, 0.452], ["Ga", 0.0, 0.8333, 0.452], ["Ga", 1.0, 0.3333, 0.452], ["N", 0.0, 0.5, 0.4377], ["N", 0.1667, 0.8333, 0.4377], ["N", 0.0, 0.0, 0.4377], ["N", 0.1667, 0.3333, 0.4377], ["N", 0.3333, 0.6667, 0.4377], ["N", 0.3333, 0.1667, 0.4377], ["N", 0.5, 0.5, 0.4377], ["N", 0.6667, 0.8333, 0.4377], ["N", 0.5, 0.0, 0.4377], ["N", 0.6667, 0.3333, 0.4377], ["N", 0.8333, 0.6667, 0.4377], ["N", 0.8333, 0.1667, 0.4377], ["Ga", 0.0, 0.5, 0.3941], ["Ga", 0.1667, 0.8333, 0.3941], ["Ga", 0.0, 0.0, 0.3941], ["Ga", 0.1667, 0.3333, 0.3941], ["Ga", 0.3333, 0.6667, 0.3941], ["Ga", 0.3333, 0.1667, 0.3941], ["Ga", 0.5, 0.5, 0.3941], ["Ga", 0.6667, 0.8333, 0.3941], ["Ga", 0.5, 0.0, 0.3941], ["Ga", 0.6667, 0.3333, 0.3941], ["Ga", 0.8333, 0.6667, 0.3941], ["Ga", 0.8333, 0.1667, 0.3941], ["N", 0.1667, 0.6667, 0.3798], ["N", 0.3333, 1.0, 0.3798], ["N", 0.1667, 0.1667, 0.3798], ["N", 0.3333, 0.5, 0.3798], ["N", 0.5, 0.8333, 0.3798], ["N", 0.5, 0.3333, 0.3798], ["N", 0.6667, 0.6667, 0.3798], ["N", 0.8333, 1.0, 0.3798], ["N", 0.6667, 0.1667, 0.3798], ["N", 0.8333, 0.5, 0.3798], ["N", 0.0, 0.8333, 0.3798], ["N", 1.0, 0.3333, 0.3798], ["H", 0.3333, 1.0, 0.3571], ["H", 0.1667, 0.1667, 0.3571], ["H", 0.3333, 0.5, 0.3571], ["H", 0.5, 0.8333, 0.3571], ["H", 0.6667, 0.6667, 0.3571], ["H", 0.6667, 0.1667, 0.3571], ["H", 0.8333, 0.5, 0.3571], ["H", 0.0, 0.8333, 0.3571], ["H", 1.0, 0.3333, 0.3571], ["Ga", 0.0015, 0.4957, 0.9993], ["Ga", 0.1702, 0.833, 0.998], ["Ga", 0.0022, 0.9966, 0.0014], ["Ga", 0.1668, 0.33, 0.9983], ["Ga", 0.3348, 0.6636, 0.0017], ["Ga", 0.3393, 0.1624, 0.997], ["Ga", 0.4972, 0.4959, 0.9955], ["Ga", 0.667, 0.8289, 0.0014], ["Ga", 0.4986, 0.9933, 0.0003], ["Ga", 0.6706, 0.3323, 0.0024], ["Ga", 0.8392, 0.667, 0.0007], ["Ga", 0.8373, 0.1619, 0.0029], ["N", 0.1667, 0.6654, 0.0133], ["N", 0.3346, 0.9969, 0.014], ["N", 0.1723, 0.1651, 0.0124], ["N", 0.3331, 0.495, 0.0136], ["N", 0.5023, 0.8309, 0.0156], ["N", 0.5003, 0.332, 0.0127], ["N", 0.6662, 0.66, 0.0128], ["N", 0.8348, 0.9942, 0.0158], ["N", 0.6666, 0.1598, 0.0149], ["N", 0.8385, 0.5008, 0.0152], ["N", 0.0055, 0.8325, 0.0149], ["N", 0.002, 0.3311, 0.0149], ["Ga", 0.1663, 0.667, 0.0573], ["Ga", 0.3331, 0.9997, 0.0574], ["Ga", 0.1682, 0.1671, 0.0569], ["Ga", 0.3336, 0.4989, 0.0572], ["Ga", 0.5005, 0.8336, 0.0584], ["Ga", 0.4992, 0.3334, 0.0568], ["Ga", 0.6659, 0.6646, 0.0571], ["Ga", 0.8335, 0.9989, 0.0587], ["Ga", 0.6662, 0.1652, 0.0582], ["Ga", 0.8348, 0.5005, 0.0582], ["Ga", 0.0012, 0.8332, 0.058], ["Ga", 0.001, 0.3339, 0.058], ["N", 0.0, 0.5, 0.0722], ["N", 0.1667, 0.8333, 0.0722], ["N", 0.0, 0.0, 0.0722], ["N", 0.1667, 0.3333, 0.0722], ["N", 0.3333, 0.6667, 0.0722], ["N", 0.3333, 0.1667, 0.0722], ["N", 0.5, 0.5, 0.0722], ["N", 0.6667, 0.8333, 0.0722], ["N", 0.5, 0.0, 0.0722], ["N", 0.6667, 0.3333, 0.0722], ["N", 0.8333, 0.6667, 0.0722], ["N", 0.8333, 0.1667, 0.0722], ["Ga", 0.0, 0.5, 0.1159], ["Ga", 0.1667, 0.8333, 0.1159], ["Ga", 0.0, 0.0, 0.1159], ["Ga", 0.1667, 0.3333, 0.1159], ["Ga", 0.3333, 0.6667, 0.1159], ["Ga", 0.3333, 0.1667, 0.1159], ["Ga", 0.5, 0.5, 0.1159], ["Ga", 0.6667, 0.8333, 0.1159], ["Ga", 0.5, 0.0, 0.1159], ["Ga", 0.6667, 0.3333, 0.1159], ["Ga", 0.8333, 0.6667, 0.1159], ["Ga", 0.8333, 0.1667, 0.1159], ["N", 0.1667, 0.6667, 0.1301], ["N", 0.3333, 1.0, 0.1301], ["N", 0.1667, 0.1667, 0.1301], ["N", 0.3333, 0.5, 0.1301], ["N", 0.5, 0.8333, 0.1301], ["N", 0.5, 0.3333, 0.1301], ["N", 0.6667, 0.6667, 0.1301], ["N", 0.8333, 1.0, 0.1301], ["N", 0.6667, 0.1667, 0.1301], ["N", 0.8333, 0.5, 0.1301], ["N", 0.0, 0.8333, 0.1301], ["N", 1.0, 0.3333, 0.1301], ["Ga", 0.1667, 0.6667, 0.1738], ["Ga", 0.3333, 1.0, 0.1738], ["Ga", 0.1667, 0.1667, 0.1738], ["Ga", 0.3333, 0.5, 0.1738], ["Ga", 0.5, 0.8333, 0.1738], ["Ga", 0.5, 0.3333, 0.1738], ["Ga", 0.6667, 0.6667, 0.1738], ["Ga", 0.8333, 1.0, 0.1738], ["Ga", 0.6667, 0.1667, 0.1738], ["Ga", 0.8333, 0.5, 0.1738], ["Ga", 0.0, 0.8333, 0.1738], ["Ga", 1.0, 0.3333, 0.1738], ["N", 0.0, 0.5, 0.1881], ["N", 0.1667, 0.8333, 0.1881], ["N", 0.0, 0.0, 0.1881], ["N", 0.1667, 0.3333, 0.1881], ["N", 0.3333, 0.6667, 0.1881], ["N", 0.3333, 0.1667, 0.1881], ["N", 0.5, 0.5, 0.1881], ["N", 0.6667, 0.8333, 0.1881], ["N", 0.5, 0.0, 0.1881], ["N", 0.6667, 0.3333, 0.1881], ["N", 0.8333, 0.6667, 0.1881], ["N", 0.8333, 0.1667, 0.1881], ["Ga", 0.0, 0.5, 0.2317], ["Ga", 0.1667, 0.8333, 0.2317], ["Ga", 0.0, 0.0, 0.2317], ["Ga", 0.1667, 0.3333, 0.2317], ["Ga", 0.3333, 0.6667, 0.2317], ["Ga", 0.3333, 0.1667, 0.2317], ["Ga", 0.5, 0.5, 0.2317], ["Ga", 0.6667, 0.8333, 0.2317], ["Ga", 0.5, 0.0, 0.2317], ["Ga", 0.6667, 0.3333, 0.2317], ["Ga", 0.8333, 0.6667, 0.2317], ["Ga", 0.8333, 0.1667, 0.2317], ["N", 0.1667, 0.6667, 0.246], ["N", 0.3333, 1.0, 0.246], ["N", 0.1667, 0.1667, 0.246], ["N", 0.3333, 0.5, 0.246], ["N", 0.5, 0.8333, 0.246], ["N", 0.5, 0.3333, 0.246], ["N", 0.6667, 0.6667, 0.246], ["N", 0.8333, 1.0, 0.246], ["N", 0.6667, 0.1667, 0.246], ["N", 0.8333, 0.5, 0.246], ["N", 0.0, 0.8333, 0.246], ["N", 1.0, 0.3333, 0.246], ["H", 0.3333, 1.0, 0.2687], ["H", 0.1667, 0.1667, 0.2687], ["H", 0.3333, 0.5, 0.2687], ["H", 0.5, 0.8333, 0.2687], ["H", 0.6667, 0.6667, 0.2687], ["H", 0.6667, 0.1667, 0.2687], ["H", 0.8333, 0.5, 0.2687], ["H", 0.0, 0.8333, 0.2687], ["H", 1.0, 0.3333, 0.2687], ["O", 0.6011, 0.559, 0.8761], ["Ta", 0.5984, 0.1869, 0.8698], ["Ta", 0.8326, 0.9806, 0.935], ["O", 0.7142, 0.3312, 0.9639], ["O", 0.0474, 0.4501, 0.7299], ["O", 0.4744, 0.9753, 0.6664], ["O", 0.0011, 0.0178, 0.7799], ["O", 0.4585, 0.6508, 0.9072], ["Ta", 0.0006, 0.5786, 0.7538], ["O", 0.8462, 0.1408, 0.9614], ["O", 0.8062, 0.6445, 0.7668], ["O", 0.1395, 0.3234, 0.9579], ["O", 0.7865, 0.295, 0.7095], ["O", 0.8444, 0.1624, 0.7646], ["Ta", 0.0892, 0.752, 0.829], ["Ta", 0.3538, 0.0163, 0.9267], ["O", 0.2301, 0.4064, 0.7865], ["Ta", 0.8544, 0.0086, 0.6921], ["O", 0.1725, 0.9838, 0.9098], ["O", 0.4649, 0.677, 0.7159], ["O", 0.9782, 0.1745, 0.7119], ["Ta", 0.904, 0.8365, 0.759], ["O", 0.9586, 0.1968, 0.8252], ["O", 0.2525, 0.8716, 0.7999], ["Ta", 0.8579, 0.0585, 0.7937], ["O", 0.1644, 0.3898, 0.6685], ["O", 0.0095, 0.4839, 0.9578], ["O", 0.662, 0.9876, 0.8054], ["O", 0.5299, 0.1325, 0.8318], ["O", 0.1781, 0.8593, 0.9561], ["Sc", 0.2992, 0.6266, 0.8741], ["O", 0.3597, 0.2965, 0.8978], ["Ta", 0.3125, 0.985, 0.6868], ["O", 0.0887, 0.1576, 0.8653], ["O", 0.8601, 0.8789, 0.7218], ["O", 0.799, 0.9306, 0.845], ["O", 0.2844, 0.4864, 0.8484], ["Sc", 0.4592, 0.957, 0.812], ["O", 0.3395, 0.1424, 0.6664], ["O", 0.6679, 0.9652, 0.9152], ["O", 0.7548, 0.8503, 0.7824], ["O", 0.6477, 0.4533, 0.9214], ["Ta", 0.7799, 0.4898, 0.6908], ["Ta", 0.5921, 0.7823, 0.8135], ["O", 0.8472, 0.326, 0.916], ["Ta", 0.3438, 0.5135, 0.6873], ["O", 0.4596, 0.7022, 0.7825], ["Ta", 0.8895, 0.0975, 0.8641], ["Ta", 0.702, 0.5423, 0.8444], ["O", 0.374, 0.8713, 0.7142], ["O", 0.9675, 0.9849, 0.6655], ["O", 0.9565, 0.4635, 0.6676], ["O", 0.8779, 0.8701, 0.9102], ["Ta", 0.0305, 0.3567, 0.9305], ["O", 0.6684, 0.8671, 0.6671], ["Ta", 0.5159, 0.8482, 0.6952], ["Sc", 0.6847, 0.1752, 0.7462], ["O", 0.9705, 0.9651, 0.9608], ["Ta", 0.3644, 0.5246, 0.7613], ["O", 0.134, 0.9364, 0.8455], ["Ta", 0.6534, 0.4343, 0.7659], ["Sc", 0.8351, 0.4935, 0.9338], ["O", 0.9389, 0.147, 0.9085], ["Ta", 0.4942, 0.4675, 0.9133], ["O", 0.2604, 0.0057, 0.7256], ["O", 0.498, 0.4781, 0.7664], ["O", 0.4987, 0.9883, 0.9583], ["O", 0.1669, 0.8443, 0.6664], ["O", 0.6593, 0.3447, 0.6648], ["O", 0.6237, 0.6397, 0.8229], ["O", 0.8097, 0.6376, 0.666], ["O", 0.4633, 0.4785, 0.6662], ["O", 0.8804, 0.6772, 0.9603], ["O", 0.3667, 0.6818, 0.666], ["Ta", 0.4876, 0.8008, 0.9325], ["O", 0.8542, 0.1613, 0.6657], ["O", 0.687, 0.3767, 0.8649], ["O", 0.3141, 0.2265, 0.8352], ["O", 0.3657, 0.6936, 0.962], ["O", 0.6701, 0.9911, 0.7155], ["O", 0.823, 0.4104, 0.7623], ["O", 0.1733, 0.6918, 0.8539], ["O", 0.3611, 0.1388, 0.9564], ["Ta", 0.2368, 0.1077, 0.8668], ["O", 0.6664, 0.8388, 0.9597], ["O", 0.7454, 0.1458, 0.8662], ["O", 0.5508, 0.1523, 0.913], ["O", 0.2125, 0.6864, 0.7525], ["O", 0.6609, 0.4763, 0.721], ["O", 0.4692, 0.9827, 0.7664], ["O", 0.1498, 0.4761, 0.903], ["O", 0.4673, 0.7996, 0.8396], ["O", 0.9429, 0.6113, 0.717], ["O", 0.0231, 0.6194, 0.7973], ["Sc", 0.6923, 0.1699, 0.9418], ["O", 0.3829, 0.0675, 0.8785], ["O", 0.5586, 0.2467, 0.7566], ["Ta", 0.2787, 0.8803, 0.7551], ["Ta", 0.9645, 0.3342, 0.697], ["O", 0.29, 0.4219, 0.7242], ["O", 0.4687, 0.4871, 0.9552], ["O", 0.8928, 0.6721, 0.8427], ["O", 0.6539, 0.4321, 0.8087], ["Sc", 0.1956, 0.3169, 0.8283], ["Ta", 0.0083, 0.8215, 0.9312], ["O", 0.0664, 0.8132, 0.7572], ["O", 0.3671, 0.8482, 0.9116], ["O", 0.9732, 0.672, 0.9087]]}, "structure_after_r2scan": {"lattice_angstrom": [[9.567, 5.524, 0.0], [-9.567, 5.524, 0.0], [0.0, 0.0, 44.835]], "sites_fractional": [["Ga", 0.9914, 0.4966, 0.6275], ["Ga", 0.1618, 0.8336, 0.6256], ["Ga", 0.996, 0.9999, 0.6254], ["Ga", 0.1615, 0.3387, 0.6264], ["Ga", 0.3335, 0.6706, 0.6245], ["Ga", 0.3336, 0.1688, 0.6254], ["Ga", 0.4978, 0.4988, 0.6246], ["Ga", 0.6655, 0.8371, 0.6258], ["Ga", 0.4972, 0.0006, 0.6246], ["Ga", 0.6642, 0.3344, 0.6256], ["Ga", 0.8286, 0.6652, 0.626], ["Ga", 0.8305, 0.1666, 0.6256], ["N", 0.1618, 0.6649, 0.6132], ["N", 0.3298, 0.9995, 0.6108], ["N", 0.1649, 0.1709, 0.6133], ["N", 0.3303, 0.5013, 0.6113], ["N", 0.4993, 0.8355, 0.6108], ["N", 0.4976, 0.3339, 0.6108], ["N", 0.6628, 0.6689, 0.6121], ["N", 0.8307, 0.0007, 0.6107], ["N", 0.664, 0.1666, 0.6117], ["N", 0.8316, 0.5012, 0.6108], ["N", 0.9959, 0.8331, 0.6118], ["N", 0.9962, 0.3346, 0.6115], ["Ga", 0.1653, 0.6659, 0.5686], ["Ga", 0.333, 0.9999, 0.5677], ["Ga", 0.1666, 0.1677, 0.5686], ["Ga", 0.3328, 0.4998, 0.5678], ["Ga", 0.5005, 0.8339, 0.5675], ["Ga", 0.5, 0.3333, 0.5676], ["Ga", 0.6665, 0.6673, 0.5682], ["Ga", 0.8328, 0.0001, 0.5677], ["Ga", 0.6666, 0.1669, 0.5681], ["Ga", 0.8335, 0.5002, 0.568], ["Ga", 0.9992, 0.833, 0.5681], ["Ga", 0.9995, 0.3338, 0.5681], ["N", 0.0, 0.5, 0.5536], ["N", 0.1667, 0.8333, 0.5536], ["N", 0.0, 0.0, 0.5536], ["N", 0.1667, 0.3333, 0.5536], ["N", 0.3333, 0.6667, 0.5536], ["N", 0.3333, 0.1667, 0.5536], ["N", 0.5, 0.5, 0.5536], ["N", 0.6667, 0.8333, 0.5536], ["N", 0.5, 0.0, 0.5536], ["N", 0.6667, 0.3333, 0.5536], ["N", 0.8333, 0.6667, 0.5536], ["N", 0.8333, 0.1667, 0.5536], ["Ga", 0.0, 0.5, 0.5099], ["Ga", 0.1667, 0.8333, 0.5099], ["Ga", 0.0, 0.0, 0.5099], ["Ga", 0.1667, 0.3333, 0.5099], ["Ga", 0.3333, 0.6667, 0.5099], ["Ga", 0.3333, 0.1667, 0.5099], ["Ga", 0.5, 0.5, 0.5099], ["Ga", 0.6667, 0.8333, 0.5099], ["Ga", 0.5, 0.0, 0.5099], ["Ga", 0.6667, 0.3333, 0.5099], ["Ga", 0.8333, 0.6667, 0.5099], ["Ga", 0.8333, 0.1667, 0.5099], ["N", 0.1667, 0.6667, 0.4957], ["N", 0.3333, 1.0, 0.4957], ["N", 0.1667, 0.1667, 0.4957], ["N", 0.3333, 0.5, 0.4957], ["N", 0.5, 0.8333, 0.4957], ["N", 0.5, 0.3333, 0.4957], ["N", 0.6667, 0.6667, 0.4957], ["N", 0.8333, 1.0, 0.4957], ["N", 0.6667, 0.1667, 0.4957], ["N", 0.8333, 0.5, 0.4957], ["N", 0.0, 0.8333, 0.4957], ["N", 1.0, 0.3333, 0.4957], ["Ga", 0.1667, 0.6667, 0.452], ["Ga", 0.3333, 1.0, 0.452], ["Ga", 0.1667, 0.1667, 0.452], ["Ga", 0.3333, 0.5, 0.452], ["Ga", 0.5, 0.8333, 0.452], ["Ga", 0.5, 0.3333, 0.452], ["Ga", 0.6667, 0.6667, 0.452], ["Ga", 0.8333, 1.0, 0.452], ["Ga", 0.6667, 0.1667, 0.452], ["Ga", 0.8333, 0.5, 0.452], ["Ga", 0.0, 0.8333, 0.452], ["Ga", 1.0, 0.3333, 0.452], ["N", 0.0, 0.5, 0.4377], ["N", 0.1667, 0.8333, 0.4377], ["N", 0.0, 0.0, 0.4377], ["N", 0.1667, 0.3333, 0.4377], ["N", 0.3333, 0.6667, 0.4377], ["N", 0.3333, 0.1667, 0.4377], ["N", 0.5, 0.5, 0.4377], ["N", 0.6667, 0.8333, 0.4377], ["N", 0.5, 0.0, 0.4377], ["N", 0.6667, 0.3333, 0.4377], ["N", 0.8333, 0.6667, 0.4377], ["N", 0.8333, 0.1667, 0.4377], ["Ga", 0.0, 0.5, 0.3941], ["Ga", 0.1667, 0.8333, 0.3941], ["Ga", 0.0, 0.0, 0.3941], ["Ga", 0.1667, 0.3333, 0.3941], ["Ga", 0.3333, 0.6667, 0.3941], ["Ga", 0.3333, 0.1667, 0.3941], ["Ga", 0.5, 0.5, 0.3941], ["Ga", 0.6667, 0.8333, 0.3941], ["Ga", 0.5, 0.0, 0.3941], ["Ga", 0.6667, 0.3333, 0.3941], ["Ga", 0.8333, 0.6667, 0.3941], ["Ga", 0.8333, 0.1667, 0.3941], ["N", 0.1667, 0.6667, 0.3798], ["N", 0.3333, 1.0, 0.3798], ["N", 0.1667, 0.1667, 0.3798], ["N", 0.3333, 0.5, 0.3798], ["N", 0.5, 0.8333, 0.3798], ["N", 0.5, 0.3333, 0.3798], ["N", 0.6667, 0.6667, 0.3798], ["N", 0.8333, 1.0, 0.3798], ["N", 0.6667, 0.1667, 0.3798], ["N", 0.8333, 0.5, 0.3798], ["N", 0.0, 0.8333, 0.3798], ["N", 1.0, 0.3333, 0.3798], ["H", 0.3333, 1.0, 0.3571], ["H", 0.1667, 0.1667, 0.3571], ["H", 0.3333, 0.5, 0.3571], ["H", 0.5, 0.8333, 0.3571], ["H", 0.6667, 0.6667, 0.3571], ["H", 0.6667, 0.1667, 0.3571], ["H", 0.8333, 0.5, 0.3571], ["H", 0.0, 0.8333, 0.3571], ["H", 1.0, 0.3333, 0.3571], ["Ga", 0.0027, 0.4986, 0.9997], ["Ga", 0.1713, 0.8358, 0.9982], ["Ga", 0.0029, 0.9987, 0.0015], ["Ga", 0.1679, 0.3328, 0.9984], ["Ga", 0.3361, 0.6665, 0.0017], ["Ga", 0.3405, 0.1648, 0.9973], ["Ga", 0.4977, 0.4985, 0.9963], ["Ga", 0.6683, 0.8316, 0.0013], ["Ga", 0.5, 0.996, 0.0005], ["Ga", 0.6718, 0.3357, 0.0025], ["Ga", 0.8406, 0.6697, 0.0006], ["Ga", 0.8387, 0.1644, 0.003], ["N", 0.1683, 0.6682, 0.0134], ["N", 0.3359, 0.9991, 0.0141], ["N", 0.1732, 0.1675, 0.0124], ["N", 0.3339, 0.4978, 0.0138], ["N", 0.504, 0.8337, 0.0156], ["N", 0.5013, 0.3343, 0.013], ["N", 0.6676, 0.6627, 0.0128], ["N", 0.8358, 0.9964, 0.0158], ["N", 0.6683, 0.1631, 0.0147], ["N", 0.8399, 0.5037, 0.0152], ["N", 0.0069, 0.835, 0.0149], ["N", 0.0033, 0.3336, 0.0149], ["Ga", 0.1665, 0.6674, 0.0573], ["Ga", 0.3332, 0.9999, 0.0575], ["Ga", 0.1684, 0.1675, 0.0569], ["Ga", 0.3335, 0.4992, 0.0573], ["Ga", 0.5007, 0.8339, 0.0584], ["Ga", 0.4992, 0.3337, 0.057], ["Ga", 0.6662, 0.6651, 0.0571], ["Ga", 0.8334, 0.9991, 0.0587], ["Ga", 0.6663, 0.1656, 0.0581], ["Ga", 0.8349, 0.501, 0.0581], ["Ga", 0.0014, 0.8334, 0.058], ["Ga", 0.0012, 0.3342, 0.0581], ["N", 0.0, 0.5, 0.0722], ["N", 0.1667, 0.8333, 0.0722], ["N", 0.0, 0.0, 0.0722], ["N", 0.1667, 0.3333, 0.0722], ["N", 0.3333, 0.6667, 0.0722], ["N", 0.3333, 0.1667, 0.0722], ["N", 0.5, 0.5, 0.0722], ["N", 0.6667, 0.8333, 0.0722], ["N", 0.5, 0.0, 0.0722], ["N", 0.6667, 0.3333, 0.0722], ["N", 0.8333, 0.6667, 0.0722], ["N", 0.8333, 0.1667, 0.0722], ["Ga", 0.0, 0.5, 0.1159], ["Ga", 0.1667, 0.8333, 0.1159], ["Ga", 0.0, 0.0, 0.1159], ["Ga", 0.1667, 0.3333, 0.1159], ["Ga", 0.3333, 0.6667, 0.1159], ["Ga", 0.3333, 0.1667, 0.1159], ["Ga", 0.5, 0.5, 0.1159], ["Ga", 0.6667, 0.8333, 0.1159], ["Ga", 0.5, 0.0, 0.1159], ["Ga", 0.6667, 0.3333, 0.1159], ["Ga", 0.8333, 0.6667, 0.1159], ["Ga", 0.8333, 0.1667, 0.1159], ["N", 0.1667, 0.6667, 0.1301], ["N", 0.3333, 1.0, 0.1301], ["N", 0.1667, 0.1667, 0.1301], ["N", 0.3333, 0.5, 0.1301], ["N", 0.5, 0.8333, 0.1301], ["N", 0.5, 0.3333, 0.1301], ["N", 0.6667, 0.6667, 0.1301], ["N", 0.8333, 1.0, 0.1301], ["N", 0.6667, 0.1667, 0.1301], ["N", 0.8333, 0.5, 0.1301], ["N", 0.0, 0.8333, 0.1301], ["N", 1.0, 0.3333, 0.1301], ["Ga", 0.1667, 0.6667, 0.1738], ["Ga", 0.3333, 1.0, 0.1738], ["Ga", 0.1667, 0.1667, 0.1738], ["Ga", 0.3333, 0.5, 0.1738], ["Ga", 0.5, 0.8333, 0.1738], ["Ga", 0.5, 0.3333, 0.1738], ["Ga", 0.6667, 0.6667, 0.1738], ["Ga", 0.8333, 1.0, 0.1738], ["Ga", 0.6667, 0.1667, 0.1738], ["Ga", 0.8333, 0.5, 0.1738], ["Ga", 0.0, 0.8333, 0.1738], ["Ga", 1.0, 0.3333, 0.1738], ["N", 0.0, 0.5, 0.1881], ["N", 0.1667, 0.8333, 0.1881], ["N", 0.0, 0.0, 0.1881], ["N", 0.1667, 0.3333, 0.1881], ["N", 0.3333, 0.6667, 0.1881], ["N", 0.3333, 0.1667, 0.1881], ["N", 0.5, 0.5, 0.1881], ["N", 0.6667, 0.8333, 0.1881], ["N", 0.5, 0.0, 0.1881], ["N", 0.6667, 0.3333, 0.1881], ["N", 0.8333, 0.6667, 0.1881], ["N", 0.8333, 0.1667, 0.1881], ["Ga", 0.0, 0.5, 0.2317], ["Ga", 0.1667, 0.8333, 0.2317], ["Ga", 0.0, 0.0, 0.2317], ["Ga", 0.1667, 0.3333, 0.2317], ["Ga", 0.3333, 0.6667, 0.2317], ["Ga", 0.3333, 0.1667, 0.2317], ["Ga", 0.5, 0.5, 0.2317], ["Ga", 0.6667, 0.8333, 0.2317], ["Ga", 0.5, 0.0, 0.2317], ["Ga", 0.6667, 0.3333, 0.2317], ["Ga", 0.8333, 0.6667, 0.2317], ["Ga", 0.8333, 0.1667, 0.2317], ["N", 0.1667, 0.6667, 0.246], ["N", 0.3333, 1.0, 0.246], ["N", 0.1667, 0.1667, 0.246], ["N", 0.3333, 0.5, 0.246], ["N", 0.5, 0.8333, 0.246], ["N", 0.5, 0.3333, 0.246], ["N", 0.6667, 0.6667, 0.246], ["N", 0.8333, 1.0, 0.246], ["N", 0.6667, 0.1667, 0.246], ["N", 0.8333, 0.5, 0.246], ["N", 0.0, 0.8333, 0.246], ["N", 1.0, 0.3333, 0.246], ["H", 0.3333, 1.0, 0.2687], ["H", 0.1667, 0.1667, 0.2687], ["H", 0.3333, 0.5, 0.2687], ["H", 0.5, 0.8333, 0.2687], ["H", 0.6667, 0.6667, 0.2687], ["H", 0.6667, 0.1667, 0.2687], ["H", 0.8333, 0.5, 0.2687], ["H", 0.0, 0.8333, 0.2687], ["H", 1.0, 0.3333, 0.2687], ["O", 0.592, 0.5599, 0.876], ["Ta", 0.6104, 0.2059, 0.8706], ["Ta", 0.8355, 0.9875, 0.9348], ["O", 0.7127, 0.3384, 0.9636], ["O", 0.0549, 0.4687, 0.73], ["O", 0.4733, 0.976, 0.6662], ["O", 0.9985, 0.0255, 0.7816], ["O", 0.4596, 0.6581, 0.9074], ["Ta", 0.9998, 0.6065, 0.7548], ["O", 0.848, 0.1465, 0.9616], ["O", 0.8181, 0.655, 0.7652], ["O", 0.1416, 0.331, 0.958], ["O", 0.789, 0.2997, 0.7121], ["O", 0.8349, 0.161, 0.7674], ["Ta", 0.0899, 0.7783, 0.8311], ["Ta", 0.3576, 0.0237, 0.9265], ["O", 0.2349, 0.4039, 0.785], ["Ta", 0.8522, 0.017, 0.6917], ["O", 0.178, 0.9911, 0.9101], ["O", 0.4562, 0.6732, 0.7161], ["O", 0.9753, 0.1812, 0.7127], ["Ta", 0.9025, 0.8496, 0.759], ["O", 0.9675, 0.2212, 0.8251], ["O", 0.2571, 0.899, 0.8005], ["Ta", 0.8578, 0.0637, 0.7972], ["O", 0.1632, 0.3916, 0.6679], ["O", 0.0093, 0.4899, 0.9583], ["O", 0.6573, 0.9869, 0.807], ["O", 0.5462, 0.1543, 0.8322], ["O", 0.1798, 0.8646, 0.9564], ["Sc", 0.2984, 0.6426, 0.874], ["O", 0.3604, 0.3008, 0.8992], ["Ta", 0.3161, 0.9925, 0.6867], ["O", 0.1065, 0.1882, 0.8658], ["O", 0.8576, 0.8902, 0.7219], ["O", 0.8295, 0.9642, 0.8437], ["O", 0.2834, 0.5047, 0.8475], ["Sc", 0.4612, 0.9741, 0.8139], ["O", 0.3443, 0.149, 0.6659], ["O", 0.671, 0.9726, 0.9155], ["O", 0.7515, 0.8544, 0.7828], ["O", 0.6485, 0.4662, 0.9218], ["Ta", 0.7823, 0.4947, 0.6911], ["Ta", 0.5751, 0.7804, 0.8103], ["O", 0.8492, 0.3332, 0.9165], ["Ta", 0.3425, 0.5106, 0.6866], ["O", 0.448, 0.6982, 0.7792], ["Ta", 0.9074, 0.1259, 0.8643], ["Ta", 0.7043, 0.5571, 0.8452], ["O", 0.3764, 0.8793, 0.7148], ["O", 0.9671, 0.9922, 0.6657], ["O", 0.9561, 0.4692, 0.6685], ["O", 0.8824, 0.8783, 0.9102], ["Ta", 0.0337, 0.366, 0.9307], ["O", 0.6663, 0.8698, 0.6673], ["Ta", 0.5094, 0.8463, 0.6953], ["Sc", 0.6743, 0.156, 0.7465], ["O", 0.9721, 0.9702, 0.9609], ["Ta", 0.3669, 0.518, 0.7592], ["O", 0.139, 0.962, 0.8466], ["Ta", 0.6641, 0.4397, 0.7667], ["Sc", 0.8361, 0.5016, 0.9338], ["O", 0.9459, 0.1576, 0.9092], ["Ta", 0.493, 0.4768, 0.9141], ["O", 0.2755, 0.0255, 0.7257], ["O", 0.507, 0.4834, 0.7661], ["O", 0.5028, 0.9934, 0.9584], ["O", 0.1678, 0.8509, 0.667], ["O", 0.6632, 0.3455, 0.6653], ["O", 0.6234, 0.6565, 0.8245], ["O", 0.8038, 0.639, 0.666], ["O", 0.4654, 0.4804, 0.6657], ["O", 0.8822, 0.6831, 0.9603], ["O", 0.3666, 0.6829, 0.666], ["Ta", 0.491, 0.8085, 0.933], ["O", 0.8482, 0.1651, 0.6662], ["O", 0.7004, 0.3962, 0.8658], ["O", 0.3313, 0.2509, 0.8364], ["O", 0.3687, 0.699, 0.9621], ["O", 0.6657, 0.9898, 0.7157], ["O", 0.8388, 0.4323, 0.7649], ["O", 0.1759, 0.7162, 0.8551], ["O", 0.3653, 0.1435, 0.9569], ["Ta", 0.2533, 0.1353, 0.8682], ["O", 0.6686, 0.8441, 0.9596], ["O", 0.7538, 0.1606, 0.8671], ["O", 0.555, 0.1625, 0.9133], ["O", 0.2095, 0.7063, 0.7538], ["O", 0.6631, 0.4752, 0.7217], ["O", 0.4753, 0.9885, 0.7675], ["O", 0.1516, 0.4862, 0.9031], ["O", 0.457, 0.8038, 0.8376], ["O", 0.9448, 0.6235, 0.716], ["O", 0.0264, 0.6539, 0.798], ["Sc", 0.6942, 0.1764, 0.9424], ["O", 0.3908, 0.0804, 0.8779], ["O", 0.5717, 0.2513, 0.7591], ["Ta", 0.2825, 0.8985, 0.7565], ["Ta", 0.9672, 0.3449, 0.6995], ["O", 0.2921, 0.4124, 0.7225], ["O", 0.4677, 0.4925, 0.9559], ["O", 0.894, 0.6928, 0.8452], ["O", 0.6606, 0.4501, 0.8093], ["Sc", 0.2041, 0.3334, 0.8282], ["Ta", 0.012, 0.829, 0.9313], ["O", 0.0709, 0.8367, 0.7558], ["O", 0.3705, 0.8561, 0.9116], ["O", 0.9768, 0.6788, 0.9091]]}, "definitions": "The barrier for holes is the channel's valence edge less the insulator's, and that for electrons is the insulator's conduction edge less the channel's. By our own rule, the glass's valence edge passes over one filled level for every 20 anions, which in oxides usually puts it 0.2 to 0.7 eV under the highest, and with nitrogen can put it further. Its conduction edge passes over up to as many empty levels that are spread over fewer than ten atoms.", "run_times": ["r²SCAN and HSE06 on the channel's crystal (4 atoms): 11 s on 16 vCPUs (Intel Xeon).", "melt, quench and vibrations of the glass with PET-MAD, 6 runs (99 atoms): 1,970 to 3,091 s each on 4 vCPUs (AMD EPYC).", "r²SCAN relaxation of the glass in the DFT code, 6 runs (99 atoms): 125 to 1,124 s each on 16 vCPUs (AMD EPYC, Intel Xeon).", "levels of the glass in the DFT code, once with HSE06 and twice with dielectric-dependent PBE0, 6 runs (99 atoms): 198 to 1,037 s each on 16 vCPUs (AMD EPYC, Intel Xeon).", "melt and quench of the insulator on the channel with PET-MAD, 10 runs (276 atoms): 581 to 1,950 s each on 16 vCPUs (AMD EPYC, Intel Xeon).", "r²SCAN relaxation of the stack in the DFT code, 10 runs (366 atoms): 359 to 1,039 s each on 16 vCPUs (AMD EPYC, Intel Xeon)."]}